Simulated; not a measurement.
{"formula": "Rb2FeI4", "space_group": "P2_1", "property": "electric field gradients and quadrupole couplings", "method": {"name": "r²SCAN+U+rVV10 (U = 2.5 eV on Fe)", "program": "dft", "known_error": "In our tests on 74 crystals, none a known magnet or with a U, 83 quadrupole couplings lay typically 10% from the measured ones, but small ones can be far off, and in four salts with nearly degenerate d orbitals Fe's Mössbauer splittings were mostly 1.6 to 3 times too large."}, "notes": ["The gradients are for atoms at rest. Vzz is the tensor's principal value of largest size. A coupling is the size of eQVzz/h, for the isotope's tabulated quadrupole moment Q (Stone, IAEA, INDC(NDS)-0833, 2021). A site's number counts its element's sites in the structure's order.", "Spin–orbit coupling is left out, which can move the gradients at and beside I. In our tests it moved some heavy elements' by next to nothing, and Bi's in Bi₂Se₃ by over half.", "The gradients are those of the magnetic state, whose order, uneven filling of the orbitals or slight distortion can give a site a gradient or an asymmetry that the structure's symmetry forbids. Where it makes a site's atoms differ, the largest is given. An NQR line leaves out the hyperfine field of that order, which would split it.", "The remaining notes are on the crystal's structure and ground state.", "In our tests on five chlorides and bromides, the gap in r²SCAN with a U was up to 1.5 eV too narrow.", "With spin–orbit coupling a gap in r²SCAN+U+rVV10 is usually too narrow, so it needn't be nearer the real one than the gap without.", "r²SCAN+U+rVV10 can choose the wrong magnetic order, or give one to a crystal that really has none."], "caution": "The crystal's structure or ground state is in some doubt; see the notes after the results.", "values": {"sites": {"Rb1": {"Vzz_1e21_V_per_m2": -2.1, "asymmetry": 0.22, "isotope": "87Rb", "quadrupole_coupling_size_MHz": 6.77, "highest_NQR_line_MHz": 3.41}, "Rb2": {"Vzz_1e21_V_per_m2": -1.06, "asymmetry": 0.47, "isotope": "87Rb", "quadrupole_coupling_size_MHz": 3.42, "highest_NQR_line_MHz": 1.77}, "Fe": {"Vzz_1e21_V_per_m2": 19.1, "asymmetry": 0.05}, "I1": {"Vzz_1e21_V_per_m2": 19.6, "asymmetry": 0.21, "Vzz_axis": "towards a neighbouring Fe", "isotope": "127I", "quadrupole_coupling_size_MHz": 326, "highest_NQR_line_MHz": 97.0}, "I2": {"Vzz_1e21_V_per_m2": 20.0, "asymmetry": 0.21, "Vzz_axis": "towards a neighbouring Fe", "isotope": "127I", "quadrupole_coupling_size_MHz": 333, "highest_NQR_line_MHz": 99.0}, "I3": {"Vzz_1e21_V_per_m2": 24.2, "asymmetry": 0.17, "Vzz_axis": "towards a neighbouring Fe", "isotope": "127I", "quadrupole_coupling_size_MHz": 403, "highest_NQR_line_MHz": 120}, "I4": {"Vzz_1e21_V_per_m2": 25.0, "asymmetry": 0.23, "Vzz_axis": "towards a neighbouring Fe", "isotope": "127I", "quadrupole_coupling_size_MHz": 416, "highest_NQR_line_MHz": 124}}}, "structure": {"cell": {"a": 7.684, "b": 8.155, "c": 10.189, "beta": 109.64}, "sites": [["Rb", "2a", 0.202, 0, 0.0432], ["Rb", "2a", 0.2796, -0.0058, 0.5785], ["Fe", "2a", 0.2106, 0.5207, 0.7917], ["I", "2a", 0.0008, 0.7548, 0.2684], ["I", "2a", 0.0329, 0.2656, 0.2756], ["I", "2a", 0.3826, 0.5432, 0.0655], ["I", "2a", 0.4169, 0.5263, 0.63]], "relaxed_in": "r²SCAN+U+rVV10 (U = 2.5 eV on Fe)", "starting_structure": "a calculated one from the Materials Project"}, "ground_state": {"method": "r²SCAN+U+rVV10", "program": "dft", "energy_above_hull_meV_per_atom": 0, "magnetic_order": "antiferromagnetic"}, "notes_on_the_results": {"notes": ["By Löwdin's projections, I2's p orbital along the axis of Vzz holds 1.78 electrons, and the two across it 1.92 each on average; I3's p orbital along the axis of Vzz holds 1.77 electrons, and the two across it 1.93 each on average; I4's p orbital along the axis of Vzz holds 1.77 electrons, and the two across it 1.93 each on average. These counts move charge from anions to cations, so they compare only between sites with like neighbours, and to about 0.03 electron. In our tests an imbalance of under 0.2 electron followed the gradient poorly.", "The remaining notes are on the crystal's structure and ground state.", "The electrons with a U may settle in several states, and this is the lowest that a search found in this cell."]}, "run_times": {"this_property": ["r²SCAN+U+rVV10 single point with electric field gradients (14 atoms, 72 k-points, spin-polarised): 94 s on 16 vCPUs (AMD EPYC).", "r²SCAN+U+rVV10 single point (14 atoms, 72 k-points, spin-polarised): 2.1 min on 16 vCPUs (AMD EPYC).", "Together these used 59 vCPU-minutes."]}}